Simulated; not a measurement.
{"formula": "La3Ga5TaO14", "space_group": "P321", "property": "surface energy and work function", "of": {"face": "(1 0 -1 0)", "terminations": ["2 O, with O at 0.48 Å beneath it as cut", "O, with Ga at 0.16 Å beneath it as cut"]}, "method": {"name": "r²SCAN on a slab", "program": "dft", "known_error": "In our r²SCAN tests, work functions were 0.2 eV too low on average and up to 0.7 (37 faces of 16 crystals), and five elements' mean surface energies within 21% of measurement; compounds' are untested."}, "notes": ["The surface stress is rough: in our test on one face of a metal, it went from 0.8 to 1.9 N/m with the mesh and the thickness.", "The slab's two sides differ, so its energy and stress are their means, and any pair of numbers is in the order of the terminations.", "The slab is bare and stoichiometric. A learned potential (PET-OMat) chose its cut and starting positions, from which r²SCAN relaxed it, with its middle held. A reconstruction may have been missed, and no other thickness was tried.", "The values leave out spin–orbit coupling."], "caution": "Some of these results are doubtful; see the notes after them.", "values": {"mean_surface_energy_J_per_m2": 0.89, "work_function_eV": null, "mean_tensile_surface_stress_averaged_over_directions_N_per_m": 1.4, "outer_atoms_move_out_from_slab_middle_A": [{"O": {"least": -0.36, "greatest": -0.08}}, {"O": -1.19}]}, "structure": {"cell": {"a": 8.243, "c": 5.227}, "sites": [["La", "3e", 0.4267, 0, 0], ["Ga", "2d", "1/3", "2/3", 0.4699], ["Ga", "3f", 0.7581, 0, 0.5], ["Ta", "1a", 0, 0, 0], ["O", "2d", "1/3", "2/3", 0.8168], ["O", "6g", 0.0773, 0.2198, 0.7622], ["O", "6g", 0.1453, 0.6875, 0.3058]], "relaxed_in": "r²SCAN", "starting_structure": "a calculated one from the Materials Project", "slab": {"atoms": 46, "thickness_A": 14.3, "surface_cell": {"a": 5.23, "b": 8.24, "gamma": 90.0}}}, "ground_state": {"method": "r²SCAN", "program": "dft", "energy_above_hull_meV_per_atom": 71, "magnetic_order": "none"}, "notes_on_the_results": {"notes": ["The crystal has next to no gap, but the slab has one of 0.81 eV, and its Fermi level is taken at the middle of that. So its levels are unreliable, and aren't given as values.", "By its gap, even the slab's middle seems to have lost the crystal's carriers. So the surface energy and stress may depend on the slab's thickness, and needn't be a thick crystal's.", "Relaxing moves O atoms by up to 1.5 Å, so the values are of a face that has rearranged, and may no longer end as it was cut.", "The cut breaks 9.3 La–O (2.44 to 2.93 Å), 4.6 Ga–O (1.85 to 1.87 Å) and 2.3 Ta–O (2.02 Å) bonds per nm², besides 7.0 Ga–O (2.70 Å) contacts, for the two new faces together.", "Another cut of this face gives 0.96 J/m², as the mean of its two sides.", "The remaining notes are on the crystal's structure and ground state.", "The ground state's Fermi level lies about 0.8 eV above a gap of about 4.3 eV, with 1 electron between them for every 23 atoms.", "Spin–orbit coupling takes the ground state's density of states at the Fermi level from 0.15 to 0.10 per eV per atom."]}, "run_times": {"this_property": ["The learned potential PET-OMat, first guess at the structure, which DFT may not use (23 atoms): 11 s on 4 vCPUs (AMD EPYC).", "The learned potential PET-OMat, screening and relaxations of candidate slabs, 4 runs: from 2.2 min (at most 112 atoms, 1 face) to 11 min (at most 112 atoms, 9 faces) on 16 vCPUs (AMD EPYC), summing to 29 min.", "r²SCAN relaxation in a fixed cell, 6 runs (cell with vacuum): from 2.4 min (46 atoms, 35 k-points, 11 steps) to 11 min (92 atoms, 16 k-points, 10 steps) on 16 vCPUs, summing to 27 min.", "r²SCAN single point, 9 runs: from 65 s (46 atoms, 77 k-points, cell with vacuum) to 7.3 min (92 atoms, 36 k-points, cell with vacuum) on 16 vCPUs, summing to 32 min.", "r²SCAN single point with band energies, 2 runs (cell with vacuum): 99 s (46 atoms, 77 k-points, bands at 29 k-points) and 4.8 min (92 atoms, 36 k-points, bands at 14 k-points) on 16 vCPUs.", "Together these used 25 vCPU-hours.", "These runs were for 6 cuts of its faces together."]}}